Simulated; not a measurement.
{"formula": "Y2VIr3", "space_group": "R-3m", "property": "phonon-limited electrical resistivity", "method": {"name": "Harmonic phonons and their coupling to the electrons by linear response in PBEsol, with spin–orbit coupling, and then the Boltzmann equation, whose result our own script scales to the converged plasma energy", "program": "dft", "known_error": "In our tests on 16 heavy metals it gave 0.6 to 1.3 times the measured resistivities, and typically 0.85 times."}, "notes": ["The mesh of phonons stands for a supercell 12 Å wide. The electrons' smearing of 0.4 eV, with which the phonons were calculated, can hide a weak charge-density wave. For the sums over the Fermi surface, the phonons and their coupling were interpolated onto a much denser mesh.", "The resistivity that is given without an axis is the inverse of the conductivity's mean over directions, the mean free path is a mean too, and the plasma energy a root mean square.", "In our tests on 19 superconductors, which were without spin–orbit coupling, λ in PBEsol missed the value inferred from experiment by a factor of 1.4 on average.", "It's in PBEsol since we don't run r²SCAN's linear response with spin–orbit coupling."], "caution": "Some of these results are doubtful; see the notes after them.", "values": {"resistivity_300K_microohm_cm": 24, "resistivity_by_axis_300K_microohm_cm": {"a": 30, "c": 17}, "resistivity_rise_300K_percent_per_K": 0.37, "resistivity_77K_microohm_cm": 3.5, "resistivity_of_8nm_wire_along_best_of_three_axes_300K_microohm_cm": 27, "current_weighted_mean_free_path_300K_nm": 5.6, "drude_lifetime_300K_fs": 12, "electronic_thermal_conductivity_by_wiedemann_franz_300K_W_per_m_K": 31, "plasma_energy_eV": 4.1, "plasma_energy_by_axis_eV": {"a": 3.7, "c": 4.7}, "root_mean_square_fermi_speed_1e6_m_per_s": 0.41, "states_of_both_spins_at_fermi_level_per_eV_per_atom": 0.66, "electron_phonon_coupling_lambda": 0.36, "transport_electron_phonon_coupling": 0.35, "phonon_energy_below_which_half_of_the_transport_coupling_lies_meV": 18, "phonon_energy_below_which_half_of_the_resistivity_at_77K_lies_meV": 15}, "structure": {"cell": {"a": 5.555, "c": 11.942}, "sites": [["Y", "6c", 0, 0, 0.373], ["V", "3a", 0, 0, 0], ["Ir", "9d", 0.5, 0, 0.5]], "relaxed_in": "r²SCAN", "starting_structure": "a guess, made by putting other elements into another crystal's structure, and relaxing or resizing it with learned potentials"}, "ground_state": {"method": "r²SCAN", "program": "dft", "energy_above_hull_meV_per_atom": 0, "magnetic_order": "none"}, "notes_on_the_results": {"notes": ["The values aren't for the structure given, but for the one to which it relaxes again in PBEsol without spin–orbit coupling, where its volume is 2.2% smaller.", "The density of states is averaged over much less than 0.1 eV, and a mean over that range differs from it.", "In μΩ cm, the resistivity is 1207 times the transport coupling, λ_tr, over the square of the plasma energy in eV, times 0.95 for how fully 300 K excites the phonons, and times 0.98 for the rest: the current favours the states that scatter least, and the bands change within kT of the Fermi level. The rise with temperature and the value at 77 K are by Ziman's formula, which at 77 K lay 10 to 80% above the full Boltzmann equation in our tests.", "The wire is a square one along c, the best of three directions at right angles, whose walls scatter every electron diffusely. Wires in other directions may differ: in our two tests on cubic metals, they gave up to 7% more in NiAl, and about twice as much in ReO₃.", "The mean free path isn't scaled to the converged plasma energy, and its convergence with the mesh for the Fermi surface wasn't checked. With an eighth of the points on the mesh for the Fermi surface, the resistivity comes out within 1%, and the wire's differs by under 1%. The full mesh's density of states is within 3% of the converged one. The phonons' own mesh wasn't refined. At q = (0, 0, 1.5) and q = (0.5, 0, 0.5) in the reciprocal axes of the cell that is given, where a distortion would double the primitive cell, the phonons are merely interpolated, so an instability there could be missed."]}, "run_times": {"this_property": ["PBEsol single point, 2 runs (6 atoms): 4 s (80 k-points) and 16 s (10×10×10 k-mesh) on 4 vCPUs (Intel Xeon).", "PBEsol relaxation (6 atoms, 500 k-points, 6 steps): 20 s on 4 vCPUs (Intel Xeon).", "PBEsol+SOC DFPT electron–phonon coupling with its ground state, Boltzmann resistivity and Eliashberg equations (6 atoms, 432 k-points, 16-point q-mesh, 8,192-point fine k- and q-mesh): 96 min on 60 vCPUs (Intel Xeon).", "Together these used 96 vCPU-hours."]}}